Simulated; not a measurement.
{"formula": "C", "crystal": "diamond", "space_group": "Fd-3m", "property": "how much a point defect lowers the lattice thermal conductivity", "of": {"defect": "Mg on C's site", "site": "8a (0.125, 0.125, 0.125)", "charge": -2, "unpaired_electrons": 0, "guest's_distance_from_that_site_in_r²SCAN_Å": 0.0, "masses_amu": {"Mg": 24.3, "C": 12.0}, "1e20_per_cm3_as_percent_of_the_atoms": 0.056}, "series": ["Defects on C's site in diamond, at a charge of −2, as scatterers of heat", "Mg on C's site in diamond, at each charge, as a scatterer of heat", "Mg on C's site in different crystals, at a charge of −2, as a scatterer of heat"], "method": {"programs": "VASP 6.6.1 for the forces, phono3py 4.13 for three-phonon scattering and the Boltzmann equation, FourPhonon 1.3 for four-phonon scattering, and our own scripts for the sum over the three lowest branches, isotope scattering (by Tamura's formula), relaxations, force constants and T-matrix", "steps": ["The defect's spin and starting structure were taken from a separate search of ours in VASP, among several structures. By that search's energies in r²SCAN, set against HSE06's band edges, this is its stable charge for Fermi levels from 3.14 to 5.3 eV above the valence-band top, in a gap of 5.3 eV.", "It was relaxed in r²SCAN in supercells of 64 and 216 sites, and from r²SCAN's structure in HSE06 and in PBEsol in 64, each at that method's own lattice constants, in a uniform background charge. Since one k-point can distort a defect in the small supercell, r²SCAN relaxed it there with 4 symmetric ones, and the force that one alone then leaves was taken out of the other two methods' relaxations. Its distances and stretching constants are given for the large supercell in r²SCAN, and for the small one in the other two.", "In each of those, force constants were calculated for the guest and its first neighbours, and for any far-moved or spin-bearing atoms and their neighbours, by moves of ±0.02 Å, with symmetry used for equivalent atoms. In r²SCAN's small supercell that was done for the nearest 17 atoms, out to about the second neighbours, and every method takes the outer ones' part from there. HSE06 and PBEsol take the change from the small supercell to the large one from r²SCAN. Further out, to about 7 Å, the change in the force constants comes from the defect's strain and the pure crystal's third-order constants.", "Each phonon's rate of scattering is the T-matrix's, which holds to all orders for one defect in an endless crystal (after Mingo and others, 2010). It's averaged over the defect's orientations, multiplied by the concentration, and added to the phonon's other rates. A rate that is given for a frequency is a weighted mean over the phonons within about 12% of it, each scaled to it as the fourth power (or within about 20% and as the square, for the pure crystal's). So near a sharp resonance it can be far from the rate at that very frequency. Mass and bonds interfere, so their separate parts don't add up to the whole. A resonance here is a frequency at which one scattering channel's phase shift rises through an odd multiple of π/2, where that channel scatters as strongly as it can. It may be sharp or very broad, and is counted only if the shift goes on by at least 0.1π before it falls back. The shifts are found with the crystal's spectrum smoothed over about 0.2% of its highest frequency, so a resonance that needs a sharper feature of that spectrum, such as a flat band's edge, isn't counted. In 200 tests on coarser grids of frequencies and wavevectors, 96% gave the same result within 3%. In the others the lowest resonance moved by up to 60%, or was found on only one grid.", "The pure crystal was relaxed in each method, at 0 K and with no thermal expansion. HSE06's was relaxed in r²SCAN with the hybrid's change in the forces and stress added, as found in a supercell of 64 atoms.", "Its harmonic force constants come from moving each atom by ±0.02 Å, in r²SCAN in a supercell of 216 atoms. HSE06's and PBEsol's are those, plus the method's own difference from r²SCAN in 64 atoms. Each supercell has one k-point, away from Γ, and a cutoff of 420 eV.", "Its third- and fourth-order constants were fitted to the forces in small, randomly shaken supercells, in r²SCAN and in PBEsol. HSE06 has no fit of its own. It takes r²SCAN's, with the third order multiplied by 1.06, the ratio of the two methods' cubic forces in one shaken supercell.", "The conductivity is the lattice's alone, with three-phonon, four-phonon and natural isotope scattering, and is a mean over directions unless one is named. Relaxation times were summed over a mesh of 29,791 wavevectors, except in the three lowest branches, which our own script summed over 6,000 distinct ones that crowd towards Γ. There the three- and four-phonon rates are interpolated, with the three-phonon ones near Γ calculated on meshes two and four times as fine. For longer waves than were calculated, both are taken to fall as the square of the frequency. What the full solution of the Boltzmann equation adds to the relaxation times' result was taken from a mesh of 9,261 wavevectors, and the tunnelling between branches was added."], "known_error": "This method missed our pass mark against measurements at 300 K. For 11 impurities that give few free carriers, r²SCAN's added thermal resistivity is typically off by a factor of 1.6, either way, where the mark was 1.5. The worst three are off by 2.5 to 3, and the conductivity itself typically by 22%. Of 21 pairs of their samples that differ clearly, 15 are in the right order. A twelfth impurity gave no result. It's much worse for dopants that give free carriers. For five in Si, 3C-SiC and GaN, the measured added resistivity is typically four times r²SCAN's, and can be far more, probably because the carriers' own scattering is left out. So these values aren't those of a crystal with that many free carriers. The change in the force constants is cut off beyond the nearest atoms, in every method alike. Against r²SCAN's own forces for a frozen sound wave, on ten dopants, that put the bonds' part of the scattering off by about 10% in the middle of the acoustic band, and by a typical factor of 1.5 (2.7 at worst) at the lowest frequencies tested, either way. Against published calculations of 12 defects, r²SCAN's added resistivity is within 40% for nine. For three shallow dopants it's about two to four times smaller than theirs, which we haven't explained."}, "results": {"r²SCAN": {"mean_conductivity_at_300_K_without_free_carriers_W_per_m_K": {"pure": 2250, "1e17 per cm³": 2230, "1e18 per cm³": 2080, "1e19 per cm³": 1440, "1e20 per cm³": 592, "1e21 per cm³": 217}, "defects_per_cm3_that_lower_it_by": {"a tenth": 1.4e+18, "half": 2.1e+19}, "with_1e20_defects_per_cm3": {"fall_at_300_K_percent": 74, "added_thermal_resistivity_at_300_K_m_K_per_kW": 1.2, "conductivity_at_300_K_with_part_of_the_scattering_W_per_m_K": {"the change of mass alone": 1130, "the change of the bonds alone": 652}, "other_conductivities_W_per_m_K": {"at 200 K": {"pure": 4770, "with_defects": 1170}, "at 400 K": {"pure": 1540, "with_defects": 477}, "at 600 K": {"pure": 964, "with_defects": 400}, "with boundaries that limit free paths to 20 nm, at 300 K": {"pure": 77.9, "with_defects": 60.4}, "with boundaries that limit free paths to 100 nm, at 300 K": {"pure": 314, "with_defects": 156}, "with boundaries that limit free paths to 1000 nm, at 300 K": {"pure": 1220, "with_defects": 305}}, "below_which_half_of_the_heat_is_carried_by_relaxation_times_at_300_K": {"frequency_THz": {"pure": 14}, "free_path_nm": {"pure": 500}}, "mean_scattering_rates_of_phonons_at_300_K_per_ns": {"4 THz": {"by_the_defects": 0.56, "by_their_mass_alone": 0.047, "by_their_bonds_alone": 0.46, "in_the_pure_crystal": 4.3}, "6 THz": {"by_the_defects": 4.2, "by_their_mass_alone": 0.27, "by_their_bonds_alone": 2.7, "in_the_pure_crystal": 8.7}, "8 THz": {"by_the_defects": 53, "by_their_mass_alone": 1.0, "by_their_bonds_alone": 12, "in_the_pure_crystal": 13}, "12 THz": {"by_the_defects": 120, "by_their_mass_alone": 10, "by_their_bonds_alone": 340, "in_the_pure_crystal": 19}, "16 THz": {"by_the_defects": 170, "by_their_mass_alone": 64, "by_their_bonds_alone": 190, "in_the_pure_crystal": 21}, "24 THz": {"by_the_defects": 120, "by_their_mass_alone": 49, "by_their_bonds_alone": 110, "in_the_pure_crystal": 40}}}, "lowest_resonance": {"frequency_THz": 9.5}, "the_guest's_neighbours": [{"to": "4 C", "distance_Å": 1.83, "stretching_constant_eV_per_Å2": 24.8}], "C's_neighbours_in_the_pure_crystal": [{"to": "4 C", "distance_Å": 1.54, "stretching_constant_eV_per_Å2": 13.8}], "principal_stiffnesses_against_moving_that_atom_alone_eV_per_Å2": {"Mg": [33.3, 33.3, 33.3], "C in the pure crystal": [46.2, 46.2, 46.2]}}, "HSE06": {"mean_conductivity_at_300_K_without_free_carriers_W_per_m_K": {"pure": 2510, "1e17 per cm³": 2490, "1e18 per cm³": 2320, "1e19 per cm³": 1600, "1e20 per cm³": 667, "1e21 per cm³": 243}, "defects_per_cm3_that_lower_it_by": {"a tenth": 1.4e+18, "half": 2.1e+19}, "with_1e20_defects_per_cm3": {"fall_at_300_K_percent": 73, "added_thermal_resistivity_at_300_K_m_K_per_kW": 1.1, "conductivity_at_300_K_with_part_of_the_scattering_W_per_m_K": {"the change of mass alone": 1280, "the change of the bonds alone": 738}, "other_conductivities_W_per_m_K": {"at 200 K": {"pure": 5440, "with_defects": 1310}, "at 400 K": {"pure": 1700, "with_defects": 531}, "at 600 K": {"pure": 1060, "with_defects": 443}, "with boundaries that limit free paths to 20 nm, at 300 K": {"pure": 79.3, "with_defects": 61.9}, "with boundaries that limit free paths to 100 nm, at 300 K": {"pure": 323, "with_defects": 162}, "with boundaries that limit free paths to 1000 nm, at 300 K": {"pure": 1300, "with_defects": 323}}, "below_which_half_of_the_heat_is_carried_by_relaxation_times_at_300_K": {"frequency_THz": {"pure": 14}, "free_path_nm": {"pure": 580}}, "mean_scattering_rates_of_phonons_at_300_K_per_ns": {"4 THz": {"by_the_defects": 0.53, "by_their_mass_alone": 0.045, "by_their_bonds_alone": 0.44, "in_the_pure_crystal": 3.3}, "6 THz": {"by_the_defects": 4.0, "by_their_mass_alone": 0.26, "by_their_bonds_alone": 2.6, "in_the_pure_crystal": 6.9}, "8 THz": {"by_the_defects": 48, "by_their_mass_alone": 0.97, "by_their_bonds_alone": 11, "in_the_pure_crystal": 11}, "12 THz": {"by_the_defects": 110, "by_their_mass_alone": 9.3, "by_their_bonds_alone": 340, "in_the_pure_crystal": 17}, "16 THz": {"by_the_defects": 170, "by_their_mass_alone": 61, "by_their_bonds_alone": 180, "in_the_pure_crystal": 19}, "24 THz": {"by_the_defects": 120, "by_their_mass_alone": 48, "by_their_bonds_alone": 120, "in_the_pure_crystal": 38}}}, "lowest_resonance": {"frequency_THz": 9.6}, "the_guest's_neighbours": [{"to": "4 C", "distance_Å": 1.82, "stretching_constant_eV_per_Å2": 26.3}], "C's_neighbours_in_the_pure_crystal": [{"to": "4 C", "distance_Å": 1.53, "stretching_constant_eV_per_Å2": 15.6}], "principal_stiffnesses_against_moving_that_atom_alone_eV_per_Å2": {"Mg": [33.9, 33.9, 33.9], "C in the pure crystal": [48.9, 48.9, 48.9]}}, "PBEsol": {"mean_conductivity_at_300_K_without_free_carriers_W_per_m_K": {"pure": 2220, "1e17 per cm³": 2200, "1e18 per cm³": 2070, "1e19 per cm³": 1450, "1e20 per cm³": 602, "1e21 per cm³": 216}, "defects_per_cm3_that_lower_it_by": {"a tenth": 1.5e+18, "half": 2.3e+19}, "with_1e20_defects_per_cm3": {"fall_at_300_K_percent": 73, "added_thermal_resistivity_at_300_K_m_K_per_kW": 1.2, "conductivity_at_300_K_with_part_of_the_scattering_W_per_m_K": {"the change of mass alone": 1150, "the change of the bonds alone": 665}, "other_conductivities_W_per_m_K": {"at 200 K": {"pure": 4770, "with_defects": 1170}, "at 400 K": {"pure": 1510, "with_defects": 486}, "at 600 K": {"pure": 934, "with_defects": 403}, "with boundaries that limit free paths to 20 nm, at 300 K": {"pure": 79.5, "with_defects": 62.0}, "with boundaries that limit free paths to 100 nm, at 300 K": {"pure": 319, "with_defects": 160}, "with boundaries that limit free paths to 1000 nm, at 300 K": {"pure": 1210, "with_defects": 313}}, "below_which_half_of_the_heat_is_carried_by_relaxation_times_at_300_K": {"frequency_THz": {"pure": 14}, "free_path_nm": {"pure": 490}}, "mean_scattering_rates_of_phonons_at_300_K_per_ns": {"4 THz": {"by_the_defects": 0.6, "by_their_mass_alone": 0.05, "by_their_bonds_alone": 0.49, "in_the_pure_crystal": 4.1}, "6 THz": {"by_the_defects": 4.8, "by_their_mass_alone": 0.29, "by_their_bonds_alone": 2.9, "in_the_pure_crystal": 8.2}, "8 THz": {"by_the_defects": 86, "by_their_mass_alone": 1.1, "by_their_bonds_alone": 13, "in_the_pure_crystal": 13}, "12 THz": {"by_the_defects": 100, "by_their_mass_alone": 11, "by_their_bonds_alone": 320, "in_the_pure_crystal": 19}, "16 THz": {"by_the_defects": 170, "by_their_mass_alone": 64, "by_their_bonds_alone": 180, "in_the_pure_crystal": 22}, "24 THz": {"by_the_defects": 110, "by_their_mass_alone": 46, "by_their_bonds_alone": 100, "in_the_pure_crystal": 42}}}, "lowest_resonance": {"frequency_THz": 9.2}, "the_guest's_neighbours": [{"to": "4 C", "distance_Å": 1.83, "stretching_constant_eV_per_Å2": 24.9}], "C's_neighbours_in_the_pure_crystal": [{"to": "4 C", "distance_Å": 1.54, "stretching_constant_eV_per_Å2": 14.2}], "principal_stiffnesses_against_moving_that_atom_alone_eV_per_Å2": {"Mg": [32.0, 32.0, 32.0], "C in the pure crystal": [45.1, 45.1, 45.1]}}}, "agreement": "At 300 K, 1e20 of these defects per cm³ lower the mean conductivity by 74% in r²SCAN, 73% in HSE06 and 73% in PBEsol. So the methods agree closely on the added resistivity, whose largest value is 1.13 times the smallest. Beside that of the C that it replaces, the guest's mean stiffness is 28% lower in r²SCAN, 31% lower in HSE06 and 29% lower in PBEsol. In every method the change of the bonds alone scatters more than that of mass. The lowest resonance is at 9.5 THz in r²SCAN, 9.6 THz in HSE06 and 9.2 THz in PBEsol.", "structure": {"host": {"cell_in_Å": {"r²SCAN": {"a": 3.561}, "HSE06": {"a": 3.543}, "PBEsol": {"a": 3.555}}, "sites_in_r²SCAN": [["C", "8a", 0.125, 0.125, 0.125]], "origin_choice": 2, "starting_structure": "a measured one from the Crystallography Open Database"}, "the_guest's_place_in_r²SCAN_as_fractions_of_the_cell": [0.126, 0.125, 0.125], "nearby_atoms_in_r²SCAN_in_Å_from_the_guest_with_x_along_a_and_y_in_the_plane_of_a_and_b": [["Mg", 0.0, 0.0, 0.0], ["C", 1.06, -1.06, 1.06], ["C", 1.06, 1.06, -1.06], ["C", -1.06, 1.06, 1.06], ["C", -1.06, -1.06, -1.06], ["C", -0.03, 1.81, 1.81], ["C", -0.03, -1.81, -1.81], ["C", -1.81, -1.81, -0.03], ["C", -1.81, 0.03, 1.81], ["C", 1.81, 1.81, -0.03], ["C", 1.81, 0.03, -1.81], ["C", 0.03, 1.81, -1.81], ["C", -1.81, -0.03, -1.81], ["C", -1.81, 1.81, 0.03], ["C", 0.03, -1.81, 1.81], ["C", 1.81, -1.81, 0.03], ["C", 1.81, -0.03, 1.81]]}, "notes": {"on all the methods": ["These values are for this defect alone, spread at random, with no clusters or precipitates. The higher concentrations may be far more than the crystal can dissolve.", "A charged defect comes with free carriers or with other defects that balance its charge, and their own scattering is left out, as is any heat that carriers conduct. For a shallow dopant, the free carriers can scatter more than the dopant does.", "Spin–orbit coupling is left out.", "In r²SCAN, the added resistivity at 1e20 per cm³ changes by 0.92% without the finest mesh of wavevectors, by relaxation times, and by 1.9% if the second neighbours' own force constants come from the strain alone.", "In the small supercell, one k-point leaves a force of up to 0.13 eV/Å in r²SCAN on the structure that was relaxed with several. So the defect feels its periodic images strongly there, and the other methods' differences from r²SCAN are less sure.", "The pure crystal's own force constants and scattering rates were calculated once beforehand, in 65 core-hours, which the runs below leave out.", "VASP prints its BRMIX warning once in a charged cell's first, rough run, since that starts from neutral atoms' density. That one is harmless."]}, "run_times": ["r²SCAN relaxation in VASP (64 atoms): 130 s on 32 vCPUs (Intel Xeon).", "r²SCAN relaxation in VASP, 2 runs (64 to 216 atoms): 28 to 401 s each on 16 vCPUs (Intel Xeon).", "r²SCAN force constants in VASP, 2 runs (64 to 216 atoms): 282 to 1,230 s each on 16 vCPUs (AMD EPYC, Intel Xeon).", "the change in the force constants, and the supercell's stability, 4 runs: 2 s each on 4 vCPUs (AMD EPYC, Intel Xeon).", "the T-matrix, and the Boltzmann equation in phono3py, 3 runs: 391 to 613 s each on 16 vCPUs (AMD EPYC, Intel Xeon).", "the scattering's phase shifts, for any resonances, 3 runs: 102 to 113 s each on 16 vCPUs (Intel Xeon).", "HSE06 relaxation in VASP (64 atoms): 125 s on 16 vCPUs (Intel Xeon).", "HSE06 force constants in VASP (64 atoms): 499 s on 16 vCPUs (AMD EPYC).", "PBEsol relaxation in VASP (64 atoms): 31 s on 16 vCPUs (AMD EPYC).", "PBEsol force constants in VASP (64 atoms): 66 s on 16 vCPUs (AMD EPYC)."]}